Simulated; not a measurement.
{"formula": "Au2In2Se3S", "space_group": "C2", "property": "Bader charges", "method": {"name": "r²SCAN+rVV10, with Bader's analysis of the density", "program": "our DFT code", "known_error": "In our tests on over 100 crystals, our DFT code's and VASP's mean charges of an element differed by 0.01 e in the median, and by about 0.3 e at most, in perchlorates, where our DFT code's match a calculation with all the electrons."}, "notes": ["Sites are numbered by element in the order of the structure's list, and are given only where an element's atoms differ by 0.05 e or more.", "A Bader charge is not an oxidation state: in a salt it's usually smaller, and in an alloy it also counts how the atoms share the space.", "Our own script averages the atoms' charges, and gives any maximum of the density on a bond between two like atoms of a non-metal or metalloid to those atoms.", "The values leave out spin–orbit coupling.", "The remaining notes are on the crystal's structure and ground state.", "The gap in r²SCAN+rVV10 is typically 20 to 30% too narrow, by our tests.", "With spin–orbit coupling a gap in r²SCAN+rVV10 is usually too narrow, so it needn't be nearer the real one than the gap without."], "caution": "The crystal's structure or ground state is in some doubt; see the notes after the results.", "structure": {"cell": {"a": 12.524, "b": 6.088, "c": 6.197, "beta": 118.8}, "sites": [["Au", "4c", 0.1295, 0, 0.6977], ["In", "4c", 0.1294, 0.489, 0.3454], ["Se", "2a", 0, 0.2223, 0], ["Se", "4c", 0.269, 0.3067, 0.778], ["S", "2b", 0, 0.7012, 0.5]], "relaxed_in": "r²SCAN+rVV10", "starting_structure": "a calculated one from the Open Quantum Materials Database"}, "values": {"mean_charges_e": {"Au": 0.04, "In": 1.17, "Se": -0.57, "S": -0.69}, "charges_of_unlike_sites_e": {"Se1": -0.7, "Se2": -0.51}, "mean_basin_volumes_Å3": {"Au": 25.9, "In": 19.5, "Se": 30.5, "S": 24.8}}, "ground_state": {"method": "r²SCAN+rVV10", "program": "our DFT code", "energy_above_hull_meV_per_atom": 67, "magnetic_order": "none"}, "notes_on_the_results": {"notes": ["The remaining notes are on the crystal's structure and ground state.", "The crystal's relaxation moved far from the starting structure."]}, "run_times": {"this_property": ["Our DFT code, r²SCAN+rVV10 single point with Bader charges (8 atoms, 200 k-points): 39 s on 4 vCPUs (AMD EPYC)."]}}